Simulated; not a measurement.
{"formula": "Nb3VS6", "space_group": "P6_322", "property": "effective masses", "method": {"name": "HSE06 without spin–orbit coupling or phonons, as the bare bands' conductivity masses, averaged over each edge's carriers at 300 K", "program": "dft"}, "notes": ["HSE06 can open a false gap in a magnetic chalcogenide, pnictide or intermetallic compound of V, Cr, Fe, Co or Ni that is really a metal, or make a real gap far too wide: in one of our tests three times the measured one.", "The remaining notes are on the crystal's structure and ground state.", "r²SCAN can give a metal moments that are too large, or that the real one lacks, and can choose the wrong order."], "caution": "Some of these results are doubtful; see the notes after them.", "structure": {"cell": {"a": 5.8, "c": 12.218}, "sites": [["Nb", "2a", 0, 0, 0], ["Nb", "4f", "1/3", "2/3", 0.5024], ["V", "2c", "1/3", "2/3", 0.25], ["S", "12i", 0.0032, 0.3346, 0.372]], "relaxed_in": "r²SCAN", "starting_structure": "a calculated one from the Materials Project"}, "values": {"electron_mass_mₑ": 2.5, "electron_mass_in_the_lightest_direction_mₑ": 1.7, "electron_mass_in_the_heaviest_direction_mₑ": 3.2, "electron_density_of_states_mass_mₑ": 4.4, "effective_density_of_conduction_states_at_300_K_per_cm3": 2.3e+20, "hole_mass_mₑ": 0.14, "hole_mass_in_the_lightest_direction_mₑ": 0.1, "hole_mass_in_the_heaviest_direction_mₑ": 0.17, "hole_density_of_states_mass_mₑ": 0.12, "effective_density_of_valence_states_at_300_K_per_cm3": 1.1e+18}, "ground_state": {"method": "r²SCAN", "program": "dft", "energy_above_hull_meV_per_atom": 0, "magnetic_order": "antiferromagnetic", "kind_of_order_is_decided_in_this_method": false}, "notes_on_the_results": {"notes": ["Electrons at 300 K, from the DFT code's levels in HSE06, without spin–orbit coupling, which isn't set up here for magnets. The sums are on a k-mesh of 2,560 points, which is filled where there are carriers. HSE06's levels were found at 380 distinct points, and give a gap of 0.09 eV. The electrons lie in two valleys at K. Another minimum is 0.08 eV further from the gap, in one valley at Γ.", "Over all their valleys, the conductivity mass is 3.24 mₑ in the ab plane and 1.72 along c, with a harmonic mean of 2.50. The density-of-states mass is 4.41 mₑ, and so the complexity factor is 2.3, which is that mass over the conductivity mass's harmonic mean in all three directions, both unrounded, to the power 3/2. Among the calculated states within 0.1 eV of the edge and the valleys within 0.2 eV, the next band of its spin lies at least 0.24 eV higher at the same wavevector.", "HSE06 can misplace one valley against another by 0.1 eV. The assured values, the least that are left with any one moved that far, though none beyond 0.2 eV is moved towards the edge, are 2.60 mₑ for the density-of-states mass and 1.5 for the complexity factor. With such a move either way, of the farther valleys too, or with none, the conductivity mass is estimated at 1.21 to 1.73 mₑ in whichever direction is then lightest, and 2.99 to 3.25 in the heaviest.", "The two spins' bands are images of each other, and valleys are counted in one spin. The masses are averaged over any magnetic domains, with the moments held in their order, which a real crystal may have lost at 300 K.", "The least direct gap is only 0.17 eV. Light masses often go nearly as that gap, and then share HSE06's error in it. Their mean at 300 K can be well above the mass at the edge itself.", "These values aren't quite converged: between two k-meshes the masses differ by up to 1%, and the complexity factors by up to 11%.", "Holes at 300 K, from the DFT code's levels in HSE06, without spin–orbit coupling, which isn't set up here for magnets. The sums are on a k-mesh of 55,296 points, which is filled where there are carriers. HSE06's levels were found at 97 distinct points, and give a gap of 0.09 eV. The holes lie in one valley at Γ.", "Over all their valleys, the conductivity mass is 0.17 mₑ in the ab plane and 0.10 along c, with a harmonic mean of 0.14. The density-of-states mass is 0.12 mₑ, and so the complexity factor is 0.8, which is that mass over the conductivity mass's harmonic mean in all three directions, both unrounded, to the power 3/2. Among the calculated states within 0.1 eV of the edge, the next band of its spin lies at least 0.58 eV lower at the same wavevector.", "The remaining notes are on the crystal's structure and ground state.", "The magnetic order is undecided, since the lowest states are too close to rank with confidence.", "The ground state's bands, in r²SCAN, touch or overlap only slightly, and that functional can close a real gap."], "on_the_method": {"known_error": "We have no test on magnets or on so narrow a gap, and in our tests on 15 crystals without moments and with gaps over 1 eV, HSE06's electron masses were typically 10% from the measured ones, while holes' are less sure."}}, "run_times": {"this_property": ["HSE06 single point with band energies, 72 runs (20 atoms, 75 k-points, spin-polarised): from 2.5 min to 4.3 min (both of those: bands at 8 k-points) on 16 vCPUs (AMD EPYC), summing to 3.9 h.", "PBEsol+U single point (20 atoms, 18 k-points, spin-polarised): 25 s on 4 vCPUs (AMD EPYC).", "PBEsol+U search for the lowest filling of the orbitals (20 atoms, 18 k-points, spin-polarised, light settings): 3.7 min on 4 vCPUs (AMD EPYC).", "PBEsol+U single point (20 atoms, 18 k-points, spin-polarised): 18 s on 4 vCPUs (AMD EPYC).", "HSE06 single point with band energies (20 atoms, 75 k-points, bands at 5 k-points, spin-polarised): 5.7 min on 32 vCPUs (AMD EPYC).", "Together these used 65 vCPU-hours."]}}